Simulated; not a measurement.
{"formula": "CaY3Se4", "space_group": "Cmmm", "property": "plasma frequency and Fermi velocity", "method": {"name": "r²SCAN", "program": "The DFT code and BoltzTraP2 26.3.1", "known_error": "In our tests on 28 metals, its plasma frequencies missed the measured ones by 13% in the median and were mostly too high, most of all in the magnets Fe and FeSn, at 1.7 and 2.6 times the measured."}, "notes": ["BoltzTraP2 interpolated the bands from 9265 irreducible k-points. The sums over the Fermi surface are at 300 K, without spin–orbit coupling. The plasma frequency is Drude's, unscreened. All electrons are taken to have one mean free path λ, which isn't calculated. Correlations that make electrons heavier are left out."], "values": {"plasma_frequency_eV": 4.8, "rms_fermi_velocity_1e5_m_per_s": 7.2, "resistivity_times_mean_free_path_1e-16_ohm_m2": 16.3, "lowest_plasma_frequency_eV": 4.53, "highest_plasma_frequency_eV": 5.17, "resistivity_times_mean_free_path_along_best_axis_1e-16_ohm_m2": 14.3, "resistivity_times_mean_free_path_along_worst_axis_1e-16_ohm_m2": 17.7}, "structure": {"cell": {"a": 8.212, "b": 11.574, "c": 4.082}, "sites": [["Ca", "2a", 0, 0, 0], ["Y", "2b", 0.5, 0, 0], ["Y", "4f", 0.25, 0.25, 0.5], ["Se", "4h", 0.2512, 0, 0.5], ["Se", "4i", 0, 0.2501, 0]], "relaxed_in": "r²SCAN", "starting_structure": "a calculated one from the Alexandria database"}, "ground_state": {"method": "r²SCAN", "program": "dft", "energy_above_hull_meV_per_atom": 14, "magnetic_order": "none"}, "notes_on_the_results": {"notes": ["The plasma frequency is 5.17 eV along c, 4.66 along b and 4.53 along a, with a root mean square of 4.80. On their own k-mesh, these sums have 0.41 states per eV and atom at the Fermi level.", "The resistivity times λ is 14.3 × 10⁻¹⁶ Ω m² along c, 17.2 along b and 17.7 along a, with a harmonic mean of 16.3."]}, "run_times": {"this_property": ["r²SCAN single point with band energies (8 atoms, 240 k-points, bands at 74 k-points): 17 s on 4 vCPUs (AMD EPYC).", "r²SCAN single point with band energies, 14 runs (8 atoms, 240 k-points): from 11 s (bands at 185 k-points) to 3.8 min (bands at 2,316 k-points) on 16 vCPUs (AMD EPYC), summing to 9.0 min.", "BoltzTraP2, band interpolation and Boltzmann transport, 4 runs (8 atoms): from 7 s (5 bands, 74 irreducible k-points) to 14 s (5 bands, 1,233 irreducible k-points) on 4 vCPUs (AMD EPYC), summing to 36 s.", "BoltzTraP2, band interpolation and Boltzmann transport, 2 runs (8 atoms, 5 bands): 39 s (3,372 irreducible k-points) and 4.4 min (9,265 irreducible k-points) on 32 vCPUs (Intel Xeon).", "Together these used 5.2 vCPU-hours."]}}